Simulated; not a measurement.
{"formula": "Cs2PbTa6Cl18", "space_group": "R-3", "property": "orbital make-up of the electronic states", "method": {"name": "r²SCAN, with Löwdin's projections of the states", "program": "our DFT code", "known_error": "In our tests on 61 crystals, our DFT code and VASP agreed within 0.05 eV on a centre and 1 point on a share nine times in ten, but another choice of orbitals often changes a share by 10 to 60% of itself, and typically moves a centre by 0.1 eV, or by 0.3 for an early metal's d and 0.7 for a metal's p."}, "notes": ["Our DFT code projects the states on free atoms' orbitals, made orthogonal by Löwdin's method, and our own script averages over energy, so counts and shares are approximate.", "A shell's centre is the mean energy of the middle 80% of its filled states, over all its element's atoms, and its marks are the means around their 10% and 90% points. Its count includes its share of the bonds, so a formally empty shell has one too.", "Energies are from the valence-band top, and states are counted down to −17 eV. A shell may have gaps between its marks, so its centre is a mean and needn't be a level. Weight in a distant band can pull a mark far out, and the centre too.", "The shares of the highest filled and the lowest empty state are means over any states that are degenerate with them. Those within 0.3 eV can differ, since a flatter band nearby can outweigh that state.", "The rest of the states lies in shells that aren't named, such as most elements' outer s, or in no orbital, as between the atoms. Most metals' empty p shells aren't projected on, so their neighbours' counts and shares take in part of that weight.", "The empty d shell of Cs isn't projected on, so the other atoms' shares take in part of that weight.", "These states are calculated without spin–orbit coupling, which would split Cs 5p, Pb 6p and Ta 5d.", "The remaining notes are on the crystal's structure and ground state.", "Without spin–orbit coupling, the gap in r²SCAN of a compound of Pb, Bi or Po can be far wider than the real one, as it is in PbTe and Bi₂Te₃.", "With spin–orbit coupling a gap in r²SCAN is usually too narrow, so it needn't be nearer the real one than the gap without."], "values": {"filled_shells": {"Cs 5p": {"electrons_per_atom": 6.0, "centre_eV": -8.68, "lower_mark_eV": -8.8, "upper_mark_eV": -8.2}, "Pb 6s": {"electrons_per_atom": 2.0, "centre_eV": -7.84, "lower_mark_eV": -9.3, "upper_mark_eV": -2.5}, "Pb 6p": {"electrons_per_atom": 1.2, "centre_eV": null, "lower_mark_eV": null, "upper_mark_eV": -3.2}, "Ta 5d": {"electrons_per_atom": 3.5, "centre_eV": -3.16, "lower_mark_eV": -6.3, "upper_mark_eV": -0.9}, "Cl 3p": {"electrons_per_atom": 5.4, "centre_eV": -4.52, "lower_mark_eV": -6.3, "upper_mark_eV": -2.7}}, "shares_within_0.3_eV_of_the_valence_band_top_percent": {"Ta 5d": 63, "Cl 3p": 31, "the rest": 6}, "shares_within_0.3_eV_of_the_conduction_band_bottom_percent": {"Ta 5d": 78, "Cl 3p": 16, "Pb 6p": 1, "the rest": 5}, "shares_of_the_highest_filled_state_percent": {"Ta 5d": 63, "Cl 3p": 32, "the rest": 5}, "shares_of_the_lowest_empty_state_percent": {"Ta 5d": 76, "Cl 3p": 16, "Pb 6p": 2, "the rest": 6}}, "structure": {"cell": {"a": 9.58, "c": 26.344}, "sites": [["Cs", "6c", 0, 0, 0.276], ["Pb", "3a", 0, 0, 0], ["Ta", "18f", 0.036, 0.1891, 0.5446], ["Cl", "18f", 0.0196, 0.2578, 0.936], ["Cl", "18f", 0.0426, 0.2263, 0.3932], ["Cl", "18f", 0.0637, 0.259, 0.1661]], "relaxed_in": "r²SCAN", "starting_structure": "a measured one from the Crystallography Open Database"}, "ground_state": {"method": "r²SCAN", "program": "our DFT code", "energy_above_hull_meV_per_atom": 0, "magnetic_order": "none"}, "notes_on_the_results": {"notes": ["Part of Pb 6p lies far down, among the s bands, which pull its lower mark down to −15.8 eV, and can pull its centre too, which comes out at −6.06 eV, so neither is given as a value.", "The highest energy at which Cs 5p holds most of the states is −8.60 eV, with no empty range between that and the next filled states."]}, "run_times": {"this_property": ["Our DFT code, r²SCAN single point with density of states (27 atoms, 4×4×4 k-mesh, 7×7×7 k-mesh for the density of states): 53 s on 16 vCPUs (AMD EPYC)."]}}